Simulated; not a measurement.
{"formula": "TlOBr", "space_group": "Pmmn", "property": "one free layer's structure and bands, and the energy to peel it off the crystal", "method": {"name": "r²SCAN+rVV10, with HSE06 for the gap that is marked so", "program": "dft", "known_error": "In our tests its exfoliation energies lay within the wide scatter of measurements for three crystals and 35% under the one measurement for a fourth, the gaps of 11 monolayers were on average a fifth narrower than tunnelling spectra give on a substrate (which itself narrows them), and the ionisation energies of three dichalcogenides were within 0.15 eV of the usual values on a substrate, so that with the narrow gaps their affinities came out 0.4 to 0.6 eV too large, while wide-gap BN's ionisation energy was 1.5 eV too small. Those tests were all without HSE06."}, "notes": ["Here k is in the reciprocal vectors of the layer's cell.", "The layer's other figures leave out spin–orbit coupling.", "The shortest contact between the crystal's layers is Br–Br.", "The layer was relaxed with about 14 Å of vacuum between its images, keeping its symmetry, and wasn't tested for distortions or unstable vibrations. Its cell is converged to about 0.3% by its stress, with any steps made between relaxations in fixed cells.", "The space group and the ground state are the bulk crystal's, as are the sizes of the errors in the later notes, though their warnings about the method hold for the layer too."], "caution": "Some of these results are doubtful; see the notes after them.", "values": {"exfoliation_energy_meV_per_Å2": 14.4, "exfoliation_energy_meV_per_atom": 38, "layer_band_gap_eV": 1.44, "layer_gap_is_direct": null, "layer_least_direct_gap_eV": 1.51, "layer_least_direct_gap_at": "Γ", "layer_band_gap_hse06_eV": 2.06, "layer_band_gap_with_spin_orbit_eV": 1.44, "layer_ionisation_energy_eV": 7.46, "layer_electron_affinity_eV": 6.01, "layer_magnetic_order": "none", "layer_thickness_between_outermost_nuclei_Å": 6.12, "layer_strain_when_freed_percent": {"least": -0.3, "greatest": 0.1}, "layer_spacing_in_the_crystal_Å": 8.72, "shortest_contact_between_layers_Å": 3.84}, "structure": {"free_layer": {"layer_group_in_its_standard_setting": "pmmn", "cell": {"a": 3.769, "b": 4.169, "gamma": 90.0}, "columns": ["element", "x", "y", "height_Å"], "atoms": [["Tl", 0.75, 0.75, -1.071], ["Tl", 0.25, 0.25, 1.071], ["Br", 0.25, 0.75, -3.061], ["Br", 0.75, 0.25, 3.061], ["O", 0.75, 0.25, -0.326], ["O", 0.25, 0.75, 0.326]], "relaxed_in": "r²SCAN+rVV10"}, "bulk_crystal": {"origin_choice": 2, "cell": {"a": 3.779, "b": 4.164, "c": 8.723}, "sites": [["Tl", "2a", 0.25, 0.25, 0.1227], ["Br", "2b", 0.25, 0.75, 0.6496], ["O", "2b", 0.25, 0.75, 0.0372]], "relaxed_in": "r²SCAN+rVV10", "starting_structure": "a calculated one, made by putting other elements into a structure from the Materials Project or the Crystallography Open Database and relaxing it with the learned potential PET-OMat"}}, "ground_state": {"method": "r²SCAN+rVV10", "program": "dft", "energy_above_hull_meV_per_atom": 0, "magnetic_order": "none"}, "notes_on_the_results": {"notes": ["The layer's gap comes out indirect, with its valence top at a point near k = (0.4, 0.46) and its conduction bottom at Γ, but by under 0.1 eV, too little for the method to settle.", "In HSE06, by the DFT code, at the same positions and without spin–orbit coupling, the layer's gap is 2.06 eV, direct or nearly so. The crystal's gap in HSE06 is 1.58 eV.", "In the DFT code's r²SCAN+rVV10, the layer's gap is 1.44 eV with spin–orbit coupling and 1.44 eV without.", "The remaining notes are on the crystal's structure and ground state.", "Learned potentials relaxed some other structures of this formula and put them higher, and DFT didn't calculate them, so one may still be lower.", "At its size, the gap in r²SCAN+rVV10 is typically 20 to 40% too narrow, by our tests, and can be under half the real one."]}, "run_times": {"this_property": ["r²SCAN+rVV10 single point, 6 runs (6 atoms): from 4 s (24 k-points, cell with vacuum) to 11 s (64 k-points, cell with vacuum) on 4 vCPUs (AMD EPYC), summing to 48 s.", "r²SCAN+rVV10 relaxation in a fixed cell, 4 runs (6 atoms, 64 k-points, cell with vacuum): from 9 s (4 steps) to 13 s (5 steps) on 4 vCPUs (AMD EPYC), summing to 47 s.", "r²SCAN+rVV10 single point with band energies, 10 runs (6 atoms): from 5 s (30 k-points, bands at 6 k-points) to 10 s (30 k-points, bands at 52 k-points) on 4 vCPUs (AMD EPYC), summing to 71 s.", "HSE06 single point with band energies, 2 runs (6 atoms, bands at 4 k-points): 13 s (147 k-points) and 16 s (50 k-points) on 16 vCPUs (AMD EPYC).", "r²SCAN+rVV10+SOC single point with band energies (6 atoms, 24 k-points, bands at 14 k-points, cell with vacuum): 7 s on 16 vCPUs (AMD EPYC).", "Together these used 21 vCPU-minutes."]}}